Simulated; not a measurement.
{"formula": "KTl2UBr6", "space_group": "R3", "property": "magnetic ordering temperature, exchange couplings and magnons", "method": {"name": "r²SCAN+U (U = 1 eV on uranium) fit to collinear orders' energies, with a classical Monte Carlo", "program": "The DFT code and UppASD 6.0.2", "known_error": "Our tests had too few crystals with such spins to give its error."}, "notes": ["These values belong to the calculated collinear order, which may well not be the real one, and another order would have others.", "The couplings are from the energies of collinear orders, with the relaxed crystal held. 10 runs were made, in cells of up to 40 atoms. The k-meshes have 8 to 18 points.", "The remaining notes are on the crystal's structure and ground state.", "The ground state's moments on uranium are the spins alone, without the orbital moments that spin–orbit coupling brings. The real moments on uranium, and their order, may be quite different, or they may vanish.", "In our tests on UO₂, CeO₂ and CeF₃, the gap in r²SCAN+U was about 1 to 3 eV too narrow (against the measured gaps in Chen and Kaltsoyannis, J. Phys. Chem. C 126, 11426, 2022; Lukens et al., Chemical Science, 2023; and Itoh et al., Journal of Luminescence, 2009).", "With spin–orbit coupling a gap in r²SCAN+U is usually too narrow, so it needn't be nearer the real one than the gap without.", "r²SCAN+U can choose the wrong magnetic order, or give one to a crystal that really has none."], "caution": "Some of these results are doubtful; see the notes after them.", "structure": {"cell": {"a": 8.217, "c": 20.606}, "sites": [["K", "3a", 0, 0, 0], ["Tl", "3a", 0, 0, 0.2087], ["Tl", "3a", 0, 0, 0.7178], ["U", "3a", 0, 0, 0.508], ["Br", "9b", 0.0192, 0.7329, 0.5981], ["Br", "9b", 0.0613, 0.3385, 0.101]], "relaxed_in": "r²SCAN+U (U = 1 eV on uranium)", "starting_structure": "a calculated one from the Alexandria database"}, "values": {"curie_temperature_K": null}, "ground_state": {"method": "r²SCAN+U", "program": "dft", "energy_above_hull_meV_per_atom": 35, "magnetic_order": "ferromagnetic", "kind_of_order_is_decided_in_this_method": false}, "notes_on_the_results": {"notes": ["Because of the f moments of U, none of the figures below is given as a value.", "They are fitted to E = −Σ J e·e over pairs of unit vectors, so a positive J favours parallel spins. There are 2 couplings, out to 8.3 Å, which take in those of longer bonds. The fit misses the energies by 0.00 meV per spin, where those energies span 0.07 meV per spin. The spins are U 3.0 μB, by the orders' net moments. Spin–orbit coupling is left out, and the functional describes the f moments of U badly, so what follows may be far from the truth.", "No coupling reaches 0.01 meV, so its spins are as good as free, and there are no values.", "The remaining notes are on the crystal's structure and ground state.", "The magnetic order is undecided, since the lowest states are too close to rank with confidence. The spins lie 8.2 Å or more apart and hardly couple, so they would be paramagnetic at all but the lowest temperatures.", "The gap depends on the order: in r²SCAN+U and on the same k-points, another state, with opposed spins and no net moment, has a gap that is 0.08 eV wider."]}, "run_times": {"this_property": ["r²SCAN+U single point, 8 runs (spin-polarised): from 17 s (20 atoms, 18 k-points) to 5.8 min (40 atoms, 12 k-points) on 16 vCPUs, summing to 15 min.", "r²SCAN+U single point, 2 runs (20 atoms, 16 k-points, spin-polarised): 79 s to 1.8 min each on 4 vCPUs (Intel Xeon).", "Together these used 4.2 vCPU-hours."]}}